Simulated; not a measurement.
{"formula": "Ti", "space_group": "P6_3/mmc", "property": "dilute substitutional solute", "of": {"solute": "Nb"}, "method": {"name": "r²SCAN supercell, relaxed in a fixed cell and corrected for its strain", "program": "dft", "known_error": "In pure non-magnetic metals, plain r²SCAN missed 22 measured heats of solution by 0.13 eV on average and up to 0.5, 32 changes of volume by 0.6 Å³ and up to 3.8, with transition metals' the worst, and 18 bindings with a vacancy by 0.07 eV and up to 0.2, and all three heats at saturation were 0.3 to 0.7 eV too high."}, "notes": ["One atom of Nb took the place of one of Ti in a supercell of 48 atoms that repeats every 9.3 Å, and the atoms were relaxed in the fixed cell.", "No site between the atoms was calculated. Each relaxation kept its starting symmetry, so a lower form with less would have been missed. Zero-point motion and the entropy of vibrations are left out.", "The remaining notes are on the crystal's structure and ground state.", "A real form can lie above another if it is made at high pressure or temperature. DFT can also misrank two forms, as r²SCAN puts rutile above anatase, and hcp Co above bcc."], "caution": "The crystal's structure or ground state is in some doubt; see the notes after the results.", "structure": {"cell": {"a": 2.936, "c": 4.638}, "sites": [["Ti", "2c", "1/3", "2/3", 0.25]], "relaxed_in": "r²SCAN", "starting_structure": "a measured one from the Crystallography Open Database"}, "values": {"replaces": "Ti", "heat_of_solution_from_its_element_eV": 0.35, "heat_of_solution_at_saturation_eV": 0.35, "change_of_volume_Å3_per_solute_atom": 1.2, "strongest_binding_with_a_neighbouring_vacancy_eV": 0.11}, "ground_state": {"method": "r²SCAN", "program": "dft", "energy_above_hull_meV_per_atom": 22, "magnetic_order": "none"}, "notes_on_the_results": {"notes": ["Its heat of solution is 0.35 eV, counted from bcc Nb (space group Im-3m). None of the compounds of Nb that were calculated would form first, so the heat at saturation is the same. The higher that is, the less dissolves.", "Relaxing moves the nearest atoms: 12 Ti by 0.01 Å outwards on average. By the cell's stress and the host's bulk modulus, each atom of Nb would swell the crystal by 1.2 Å³, or 7% of a mean atom's volume. The Nb has next to no moment.", "Its binding energy with a vacancy of Ti at 2.87 Å is 0.11 eV, so they attract. There the Nb moves 0.04 Å towards the empty site. With other neighbours it is 0.10 eV for Ti at 2.94 Å. Each is counted from the solute and the vacancy in cells of their own, with every cell corrected for its strain.", "The remaining notes are on the crystal's structure and ground state.", "The crystal lies 22 meV per atom above another structure of this formula, one from the Materials Project in space group P6/mmm."]}, "run_times": {"this_property": ["Choice of a supercell: 3 s on 16 vCPUs (AMD EPYC).", "r²SCAN single point, 3 runs (2 atoms, 6,048 k-points): 6 to 9 s each on 4 vCPUs (AMD EPYC), summing to 24 s.", "r²SCAN single point, 9 runs: from 50 s (48 atoms, 3×3×3 k-mesh, spin-polarised) to 7.5 min (47 atoms, 252 k-points, spin-polarised) on 16 vCPUs, summing to 36 min.", "r²SCAN single point (47 atoms, 252 k-points, spin-polarised): 20 min on 32 vCPUs (Intel Xeon).", "r²SCAN relaxation in a fixed cell, 10 runs (3×3×3 k-mesh): from 25 s (48 atoms, 3 steps) to 6.6 min (47 atoms, spin-polarised, 5 steps) on 16 vCPUs (AMD EPYC), summing to 15 min.", "Together these used 24 vCPU-hours.", "Its runs, timed or not, include those on the perfect crystal, but not any shared ones behind its elements' energies and its competing phases."]}}